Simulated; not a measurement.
{"material": "amorphous Al₆₀Hf₄₀ oxide", "nominal_atomic_percent": {"Al": 22.22, "Hf": 14.81, "O": 62.96}, "how_its_cells_were_made": "The learned potential PET-MAD-S 1.6 cooled 6 melts of about 99 atoms (starting temperature 3600 to 4400 K) at 80 to 97 K/ps, with its pressure corrected to DFT's, to 45% of their starting temperature, and then to 300 K in a few ps. VASP, in r²SCAN+rVV10 without spin, then relaxed each glass's atoms and volume at 0 K. Springs kept the hot anions from pairing. So fast a quench leaves more disorder than a real glass has, and the composition may really crystallise or unmix.", "cell": "Number 1 of 6. One cell's values scatter about the glass's.", "atoms_in_the_cell": {"Al": 22, "Hf": 15, "O": 63}, "structure": {"method": "A learned potential's quench, last relaxed in r²SCAN+rVV10 by our DFT code.", "cubic_cell_side_angstrom": 10.421, "positions_angstrom": {"Al": [[9.04, 3.28, 7.4], [8.71, 8.35, 10.09], [5.07, 0.09, 6.9], [4.43, 7.57, 5.08], [9.86, 3.31, 4.79], [9.16, 4.83, 9.75], [5.12, 7.37, 0.21], [7.43, 7.54, 2.09], [1.83, 7.81, 7.12], [0.12, 9.55, 8.49], [0.98, 1.18, 2.75], [6.57, 2.64, 5.31], [8.18, 8.47, 4.82], [4.86, 4.9, 5.46], [3.07, 2.46, 1.85], [7.87, 5.59, 4.98], [5.89, 9.97, 0.26], [3.42, 2.09, 4.97], [8.14, 4.72, 2.26], [2.81, 9.68, 4.71], [1.39, 3.66, 10.22], [1.71, 4.28, 6.41]], "Hf": [[1.06, 4.88, 2.88], [5.72, 10.07, 3.89], [0.38, 8.57, 2.3], [4.39, 2.21, 9.49], [1.69, 1.35, 7.65], [7.92, 0.52, 7.56], [6.49, 7.74, 7.53], [9.54, 1.4, 10.42], [4.71, 5.15, 2.15], [1.58, 6.66, 10.15], [9.65, 6.36, 7.27], [10.32, 10.32, 5.24], [6.4, 2.09, 1.81], [2.57, 9.82, 10.14], [3.99, 5.53, 8.36]], "O": [[3.4, 4.92, 6.52], [1.93, 9.55, 8.14], [8.43, 2.09, 8.59], [9.06, 7.94, 1.44], [10.11, 3.32, 9.93], [1.14, 3.99, 4.73], [6.08, 1.22, 10.19], [6.26, 1.42, 6.65], [3.81, 6.15, 0.52], [5.89, 6.78, 1.69], [1.31, 2.58, 1.49], [8.8, 10.07, 9.35], [5.01, 3.87, 8.73], [2.87, 8.17, 5.74], [7.08, 8.66, 3.48], [8.24, 2.15, 1.32], [1.43, 9.89, 3.54], [2.62, 2.6, 6.4], [3.91, 0.73, 8.12], [5.73, 0.09, 1.97], [0.38, 3.18, 7.17], [0.81, 0.62, 9.55], [1.0, 5.09, 0.88], [7.93, 6.19, 3.32], [2.74, 1.65, 3.39], [4.2, 0.48, 5.27], [5.6, 8.92, 5.87], [2.28, 4.89, 9.2], [0.14, 8.35, 9.82], [2.74, 7.28, 8.59], [6.57, 1.57, 3.84], [2.4, 2.51, 9.25], [8.45, 4.77, 8.12], [2.98, 4.24, 2.62], [4.6, 3.09, 1.11], [4.46, 9.0, 10.32], [1.0, 6.79, 3.01], [8.45, 2.55, 5.83], [6.97, 8.58, 0.38], [6.3, 9.7, 8.11], [10.34, 5.99, 9.15], [0.06, 8.32, 7.04], [3.29, 0.96, 0.7], [8.23, 9.94, 5.76], [1.14, 6.05, 6.74], [5.18, 6.51, 6.47], [9.75, 8.68, 4.14], [6.5, 4.06, 2.47], [4.58, 6.03, 4.06], [2.02, 8.4, 1.01], [9.52, 4.04, 3.13], [9.33, 4.96, 5.67], [7.89, 7.12, 5.93], [4.12, 8.85, 3.72], [10.1, 0.48, 7.23], [8.26, 5.32, 0.68], [6.64, 4.48, 5.46], [10.37, 0.21, 1.61], [8.24, 7.57, 8.5], [1.78, 0.22, 5.84], [4.78, 3.18, 4.87], [10.32, 1.6, 4.15], [5.54, 6.81, 9.01]]}}, "density": {"method": "The volume that VASP's r²SCAN+rVV10 gave after the learned potential's quench.", "known_error": "It was 4% from the measured density (root mean square) in 45 oxide glasses and dense films.", "g_per_cm3": 6.28}, "thermal_conductivity": {"method": "Calculated by the harmonic theory of Allen and Feldman, in r²SCAN+rVV10 without spin, by our plane-wave PAW DFT code. That relaxed the cell's atoms again at its volume, to 0.003 eV/Å, and found its force constants by perturbation theory, at 500 eV and Γ. They were interpolated to 4×4×4 wavevectors, with the long-ranged forces of the Born charges. A mode's diffusivity sums its couplings to the others by the heat flux, and we gave that sum's delta function a Gaussian's standard deviation of 1.4 meV, which is four spacings of the lower half of the modes. The modes have Bose–Einstein statistics, and the structure is frozen at every temperature. Anharmonicity, the long free paths of sound waves, any electrons' heat and a film's interfaces are left out.", "known_error": "It usually reads low, and it failed its check on films. For about 55 bulk oxide glasses at room temperature, it gave a median 0.8 of the measured value, and 0.65 to 1.1 for eight in ten. About a quarter of those were measured as diffusivities, which we multiplied by our own heat capacities. For 19 oxide and nitride films the median was 0.8 too, but that range was 0.5 to 1.6, and it predicted the changes between one laboratory's films no better than assuming none. In–Zn and In–Ga–Zn oxides read 0.45 to 0.75, and no oxide of Hf or Zr could be checked. Other temperatures are nearly unchecked, and the cold values can be much lower still, as Si₃N₄'s was at 100 K.", "cautions": ["Some of these results are doubtful; see the notes after them."], "at_300_k_w_per_m_k": 0.967, "along_x_y_and_z_at_300_k_w_per_m_k": [0.957, 1.05, 0.897], "by_temperature_w_per_m_k": {"100 K": 0.387, "150 K": 0.588, "200 K": 0.751, "250 K": 0.875, "300 K": 0.967, "400 K": 1.09, "500 K": 1.16, "600 K": 1.2}, "notes_on_the_results": {"cautions": ["In this cell, some interpolated modes away from Γ are imaginary, and are left out.", "In this cell, halving or doubling the Gaussian changes the value at 100 K by 12%."]}}, "dielectric_response": {"method": "Perturbation theory in r²SCAN+rVV10 by our DFT code, on a shifted 2×2×2 mesh, with the ions' part from the harmonic modes at Γ. One soft mode can dominate that part in a cell.", "known_error": "These weren't themselves checked against measurements. In 356 oxide cells both constants were a median 2% above those of a method in VASP, whose static constant erred by about 25% against measured oxides. That one was 1.6 to 1.8 times too high for five of nine films with much La or Zr, and only 0.4 to 0.6 of the four highest measured constants, those of Nb₂O₅, SrTa₂O₆, LaLuO₃ and a bismuth borate.", "electronic_dielectric_constant": 3.53, "static_dielectric_constant": 13.0, "mean_born_charges_e": {"Al": 2.92, "Hf": 4.69, "O": -2.14}}, "run_times": ["r²SCAN+rVV10 relaxation, perturbation theory with a field and Allen–Feldman sums in our DFT code (100 atoms): 513 s on 16 vCPUs (AMD EPYC)."]}